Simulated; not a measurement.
{"formula": "HfPt5Sb", "space_group": "P4/mmm", "property": "Mössbauer parameters", "of": {"nucleus": "121Sb"}, "method": {"name": "r²SCAN", "program": "dft", "known_error": "In our tests its isomer shifts missed 16 measured ones by 0.5 mm/s on average, and its quadrupole couplings missed 83 measured ones of various elements, three of them Sb's, by 10% in the median."}, "notes": ["The parameters are for atoms at rest. Velocities are for the γ ray of 37.13 keV. The coupling is eQVzz, for the ground level's tabulated quadrupole moment Q of −543 mb (Stone, IAEA, INDC(NDS)-0833, 2021).", "The isomer shift is against InSb, from the density at the nucleus by a straight line that is fitted to the measured shifts of 16 sites. In our tests that line put InSb itself at +0.47 mm/s, and not at zero. How well it ranks similar crystals hasn't been tested.", "Spin–orbit coupling is left out, which can move the gradients at and beside Hf, Pt and Sb. In our tests it moved some heavy elements' by next to nothing, and Bi's in Bi₂Se₃ by over half."], "caution": "Some of these results are doubtful; see the notes after them.", "values": {"sites": {"Sb": {"isomer_shift_mm_per_s": 1.88, "quadrupole_coupling_mm_per_s": 0.37, "Vzz_1e21_V_per_m2": -0.85, "asymmetry": 0, "Vzz_axis": "along c"}}}, "structure": {"cell": {"a": 4.014, "c": 7.65}, "sites": [["Hf", "1a", 0, 0, 0], ["Pt", "1c", 0.5, 0.5, 0], ["Pt", "4i", 0, 0.5, 0.2591], ["Sb", "1d", 0.5, 0.5, 0.5]], "relaxed_in": "r²SCAN", "starting_structure": "a guess, made by putting other elements into another crystal's structure, and relaxing or resizing it with learned potentials"}, "ground_state": {"method": "r²SCAN", "program": "dft", "energy_above_hull_meV_per_atom": 11, "magnetic_order": "none"}, "notes_on_the_results": {"notes": ["At Sb, a coarser mesh of k-points changes the quadrupole coupling by 0.04 mm/s.", "By Löwdin's projections, Sb's valence shell holds 1.62 s and 3.37 p electrons, of which the p orbital along the axis of Vzz holds 1.11 electrons, and the two across it 1.13 each on average. These counts move charge from anions to cations, so they compare only between sites with like neighbours, and to about 0.03 electron. In our tests an imbalance of under 0.2 electron followed the gradient poorly. In a few test crystals an s electron was worth about −19 mm/s of shift, and a p electron +1."]}, "run_times": {"this_property": ["r²SCAN single point with electric field gradients (7 atoms, 3,150 k-points): 18 s on 16 vCPUs (AMD EPYC).", "r²SCAN single point with electric field gradients (7 atoms, 1,452 k-points): 34 s on 4 vCPUs (AMD EPYC).", "r²SCAN single point (7 atoms, 720 k-points): 24 s on 4 vCPUs (AMD EPYC).", "Together these used 8.7 vCPU-minutes."]}}